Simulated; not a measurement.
{"reaction": "BCpMe2 → BCpMe + Me", "what": "Loss of Me from (cyclopentadienyl)dimethylborane as a radical, in the gas", "ligands": {"Cp": "cyclopentadienyl", "Me": "methyl"}, "about": "Each species is calculated as one uncharged molecule in vacuum, in its lowest form found, whatever its form in a real solid, liquid or vapour. Molecules are chosen to fill series, and some have never been made.", "series": ["Loss of Me from MCpMe2 as a radical, in the gas", "Loss of Me from BMe2Z as a radical, in the gas"], "method": {"program": "Our DFT code, in Gaussian basis sets, with all electrons and scalar relativity (X2C).", "structures": "Shapes, conformers and spins were searched with the learned potential OrbMol-v2. The lowest few of each spin were then relaxed in PBE0-D3(BJ), which also gave the harmonic vibrations. That used x2c-TZVPPall on C and H, and the energies' basis on other atoms.", "energies": "Single points on those structures, each with a search for lower electronic states, in x2c-TZVPPall (quadruple zeta from K on) with added diffuse functions, and with no counterpoise correction. Open shells are unrestricted, and so is a singlet where that lowers it. Each species has the spin that is lowest in ωB97M-V, which is the main method. ωB97M(2) is a double hybrid.", "CCSD(T)": "On restricted Hartree–Fock orbitals, in x2c-TZVPPall, plus MP2's change on going to x2c-QZVPPall with added diffuse functions. Hf to Hg instead have cc-pwCVTZ-PP and cc-pwCVQZ-PP, with core potentials. The valence is correlated, with any shells just under it, and the rest is frozen. It isn't extrapolated to a complete basis.", "ωB97M-V in PySCF": "A repeat in a second code, PySCF, on the same structures, in def2-TZVPPD, which has core potentials beyond Kr and otherwise no relativity.", "thermal_terms": "An ideal gas at 1 bar, of rigid rotors with PBE0-D3(BJ)'s unscaled harmonic vibrations. The entropy of modes under about 100 cm⁻¹ is damped by Grimme's formula. Only one conformer counts, so entropies and free energies of floppy molecules are rough. All the methods share these terms, and the spin–orbit shift.", "charges_and_bond_orders": "Intrinsic charges and spin populations come from our DFT code's own form of intrinsic atomic orbitals, and bond orders are Wiberg–Mayer indices in similar orbitals.", "spin_orbit_coupling": "Only degenerate radicals' first-order lowering is counted, from their PBE0 orbitals, or for a free atom from our DFT code's built-in PBE atom."}, "check_against_measurements": "This reaction counts as unchecked, as the check had too few cases like it. On 36 measured main-group bond enthalpies (nearly all to H, halogens or alkyls, and none of them to Ga or In), ωB97M-V is off by a mean of 10 kJ/mol (3.1%), and passes the marks that were set beforehand.", "check_of_the_search": "Of 139 random reactions that were searched again, with 2.5 times the effort and other random starts, 0 of 263 species and 2 of 32 saddles came out over 4 kJ/mol lower. The largest fall in a barrier was 41 kJ/mol (13%). The reaction enthalpies moved by a mean of 0.1 kJ/mol (0.04%). That leaves out 1 whose repeat hadn't ended.", "products_less_reactants": {"enthalpy_at_298_K_kJ_per_mol": {"ωB97M-V": 399.1, "PBE0-D3(BJ)": 377.7, "r²SCAN-D4": 365.1, "ωB97M(2)": 406.0, "CCSD(T)": 403.2, "ωB97M-V in PySCF": 398.9}, "agreement": "The 6 values agree on its sign. They span 41 kJ/mol, or 10% of ωB97M-V's.", "its_parts_kJ_per_mol": {"ωB97M-V electronic energy": 418.7, "spin–orbit shift": 0.0, "PBE0-D3(BJ) zero-point energy": -24.8, "heating to 298 K": 5.1}, "PBE0-D3(BJ)_entropy_at_298_K_J_per_mol_K": 153, "ωB97M-V_Gibbs_energy_at_1_bar_kJ_per_mol": {"298 K": 353, "500 K": 321, "700 K": 287}, "D3(BJ)_dispersion's_part_of_PBE0's_value_kJ_per_mol": 11.5}, "the_broken_bond_in_PBE0-D3(BJ)": {"ligand": "Me", "distances_Å": {"B–C": 1.569}, "bond_order": 1.03, "relaxed_force_constant_N_per_m": 364, "ligand's_intrinsic_charge_e": -0.13, "ligand's_Bader_charge_e": -0.67, "electronic_energy_to_part_the_unrelaxed_fragments_kJ_per_mol": 485, "their_relaxation_afterwards_kJ_per_mol": {"the rest": -48, "the ligand": -40}}, "ceilings_on_the_rate": {"method": "A rough ceiling, as no path was searched: the equilibrium constant, times the rate at which the two products would rejoin if every collision of hard spheres 5 Å across did so, and at most kT/h. A barrier to rejoining, a change of spin or the need to line up makes the real rate lower, perhaps by powers of ten. It's the forward rate alone, in the high-pressure limit, so a small molecule at a reactor's pressure can be far slower, and a surface far faster. The rates aren't checked against measurements, and an error of 10 kJ/mol changes one 8-fold at 300 °C. The methods share their entropies, whose error can be tenfold too, and isn't in the spread.", "200 °C": {"log10_of_the_rate_per_s": {"ωB97M-V": -25.9, "PBE0-D3(BJ)": -23.5, "r²SCAN-D4": -22.1, "ωB97M(2)": -26.6, "CCSD(T)": -26.3}, "spread_across_methods_in_powers_of_ten": 4.5, "in_ωB97M-V": {"set_by": "the products' parting", "ΔH_kJ_per_mol": 400, "log10_of_the_prefactor_of_exp(−ΔH/RT)_per_s": 18.3}}, "300 °C": {"log10_of_the_rate_per_s": {"ωB97M-V": -18.1, "PBE0-D3(BJ)": -16.2, "r²SCAN-D4": -15.0, "ωB97M(2)": -18.7, "CCSD(T)": -18.5}, "spread_across_methods_in_powers_of_ten": 3.7, "in_ωB97M-V": {"set_by": "the products' parting", "ΔH_kJ_per_mol": 400, "log10_of_the_prefactor_of_exp(−ΔH/RT)_per_s": 18.4}}, "400 °C": {"log10_of_the_rate_per_s": {"ωB97M-V": -12.7, "PBE0-D3(BJ)": -11.0, "r²SCAN-D4": -10.0, "ωB97M(2)": -13.2, "CCSD(T)": -13.0}, "spread_across_methods_in_powers_of_ten": 3.2, "in_ωB97M-V": {"set_by": "the products' parting", "ΔH_kJ_per_mol": 400, "log10_of_the_prefactor_of_exp(−ΔH/RT)_per_s": 18.4}}}, "species": [{"species": "BCpMe2", "name": "(cyclopentadienyl)dimethylborane", "formula": "C7H11B", "spin": "singlet", "starts_relaxed": {"by the learned potential": 32, "by DFT, until clearly higher": 1}, "in_PBE0-D3(BJ)": {"bonds_to_the_centre": [{"ligand": "Cp", "count": 1, "binds": "by 1 of its 5 possible donor atoms", "distances_Å": {"B–C": [1.611, 2.221, 2.571, 3.075, 3.247]}, "sum_of_those_bonds'_orders": 1.15, "relaxed_force_constant_N_per_m": 258, "ligand's_intrinsic_charge_e": -0.13}, {"ligand": "Me", "count": 2, "distances_Å": {"B–C": 1.562}, "bond_order": 1.04, "relaxed_force_constant_N_per_m": 373, "ligand's_intrinsic_charge_e": -0.12}], "angles_degrees": {"C–B–C": [121], "C–B–Cp": [117, 123]}, "centre's_charge_e": {"intrinsic": 0.38, "Bader": 1.96}, "dipole_moment_D": 0.42, "highest_filled_level_eV": -6.46, "orbital_gap_eV": 5.52, "zero_point_energy_kJ_per_mol": 422.1, "entropy_at_298_K_J_per_mol_K": 382, "strongest_harmonic_infrared_bands_[cm⁻¹,km/mol]": [[781, 105], [989, 54], [1126, 153], [1322, 48], [1338, 127]], "atoms_Å": "B 0.000 0.000 0.000; C 3.018 -0.122 -0.579; C 1.937 0.647 -0.875; C 1.230 0.963 0.394; C 2.097 0.398 1.432; C 3.123 -0.268 0.847; H 3.698 -0.555 -1.300; H 1.611 0.957 -1.857; H 0.876 1.986 0.522; H 1.886 0.448 2.491; H 3.883 -0.845 1.357; C -0.013 -1.527 0.328; H 0.970 -1.945 0.548; H -0.629 -1.673 1.225; H -0.491 -2.112 -0.461; C -1.241 0.687 -0.671; H -1.778 0.035 -1.363; H -1.013 1.632 -1.170; H -1.950 0.928 0.133"}}, {"species": "BCpMe", "name": "(cyclopentadienyl)(methyl)boron", "formula": "C6H8B", "spin": "doublet", "⟨S²⟩_in_ωB97M-V": 0.753, "starts_relaxed": {"by the learned potential": 24, "by DFT, until clearly higher": 1}, "in_PBE0-D3(BJ)": {"bonds_to_the_centre": [{"ligand": "Cp", "count": 1, "binds": "by 3 of its 5 possible donor atoms", "distances_Å": {"B–C": [1.532, 1.733, 1.735, 2.432, 2.433]}, "sum_of_those_bonds'_orders": 2.3, "ligand's_intrinsic_charge_e": -0.13}, {"ligand": "Me", "count": 1, "distances_Å": {"B–C": 1.553}, "bond_order": 1.05, "relaxed_force_constant_N_per_m": 392, "ligand's_intrinsic_charge_e": -0.11}], "angles_degrees": {"C–B–Cp": [175]}, "centre's_charge_e": {"intrinsic": 0.25, "Bader": 1.71}, "centre's_intrinsic_spin_population": 0.41, "dipole_moment_D": 0.22, "highest_filled_level_eV": -4.45, "orbital_gap_eV": 2.72, "zero_point_energy_kJ_per_mol": 319.1, "entropy_at_298_K_J_per_mol_K": 341, "strongest_harmonic_infrared_bands_[cm⁻¹,km/mol]": [[763, 63], [887, 29], [1032, 42], [1249, 32], [1423, 56]], "atoms_Å": "B 0.000 0.000 0.000; C -0.359 1.903 -1.473; C 0.778 1.098 -1.095; C 0.953 1.141 0.368; C -0.423 1.498 0.761; C -1.091 2.147 -0.343; H -0.646 2.138 -2.488; H 1.556 0.770 -1.768; H 1.861 1.131 0.958; H -0.745 1.539 1.791; H -2.065 2.612 -0.295; C -0.412 -1.496 0.055; H 0.369 -2.132 -0.372; H -1.333 -1.698 -0.498; H -0.575 -1.819 1.087"}}, {"species": "Me", "name": "methyl radical", "formula": "CH3", "smiles": "[CH3]", "spin": "doublet", "⟨S²⟩_in_ωB97M-V": 0.753}], "run_times": ["search over shapes, conformers and spins, with the learned potential OrbMol-v2, 3 runs (4 to 19 atoms): 14 to 78 s each on 4 vCPUs (AMD EPYC).", "PBE0-D3(BJ) relaxations and vibrations, in our DFT code (19 atoms): 88 s on 8 vCPUs (AMD EPYC).", "single points in four functionals, with PBE0's charges and bond orders, in our DFT code (19 atoms): 103 s on 8 vCPUs (AMD EPYC).", "PBE0-D3(BJ) relaxations and vibrations, in our DFT code, 2 runs (4 to 15 atoms): 14 to 135 s each on 4 vCPUs (AMD EPYC, Intel Xeon).", "single points in four functionals, with PBE0's charges and bond orders, in our DFT code, 2 runs (4 to 15 atoms): 15 to 133 s each on 4 vCPUs (AMD EPYC).", "CCSD(T) in a triple-zeta basis, and MP2 in a quadruple-zeta one, in our DFT code, 2 runs (15 to 19 atoms): 214 to 579 s each on 16 vCPUs (AMD EPYC, Intel Xeon).", "CCSD(T) in a triple-zeta basis, and MP2 in a quadruple-zeta one, in our DFT code (4 atoms): 4 s on 4 vCPUs (AMD EPYC).", "PBE0-D3(BJ) single points of the two unrelaxed fragments, in our DFT code (15 atoms): 15 s on 4 vCPUs (AMD EPYC)."]}